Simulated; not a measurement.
{"material": "amorphous Si₈₁Ca₁₉ oxynitride with 77% N", "family": "silicate glasses and oxynitrides", "design": {"base": "Si", "second": "Ca", "second_percent": 19, "third": null, "third_percent": 0, "fourth": null, "fourth_percent": 0, "nitrogen": 77}, "nominal_atomic_percent": {"Ca": 8.24, "N": 43.62, "O": 13.03, "Si": 35.11}, "method": "The learned potential PET-MAD-S 1.6 cooled 6 melts of about 99 atoms (starting temperature 3600 to 4300 K) at 79 to 96 K/ps, with its pressure corrected to DFT's, to 45% of their starting temperature, and then to 300 K in a few ps. r²SCAN+rVV10 then relaxed each glass's atoms and volume at 0 K. Springs kept the hot anions from pairing. So fast a quench leaves more disorder than a real glass has, and the composition may really crystallise or unmix. VASP then calculated the cells in r²SCAN+rVV10 at one k-point, without spin. A cell counts as relaxed if no force is over 0.15 eV/Å. A learned potential proposes how the ions follow a strain or a field, and directions in which it slides are pinned. That can leave one cell's modulus a fifth too high. The moduli are Voigt's averages, an upper bound. Neighbours are counted within 1.32 times the cation's usual distance to its three nearest anions, and their means are over the cations. The mean bond length averages each kind of bond's median. The formation energy is from the elements' crystals and molecules, whose runs had their own cutoff and k-meshes, with no correction. The electrons' responses are plain r²SCAN's. The spectrum is VASP's, of independent electrons on a 2×2×2 mesh, with the empty bands raised by HSE06's shift. Tauc's line is fitted where α is 30,000 to 200,000 per cm, and no gap is given where it ends well below the cells' lowest transitions. The index is at 633 nm, from ε∞ in a finite field, with that spectrum's dispersion.", "check_against_measurements": {"summary": "Against measurements on dense films and bulk glasses of oxides and oxynitrides, this method's mean error, and its root-mean-square error in a change, were: density 1% low and 5% (45 cases); Young's modulus 18% low and 21% (29 cases); index 1% high and 3% (34 cases); dielectric constant κ 3% low and 37% (76 cases); Tauc gap 13% low and 23% (31 cases, and 1 with no value). Over amorphous materials of all sorts, they were 1% high and 2% for 50 bond lengths, and 1% high and 13% for 53 coordination numbers. No formation energy or thermal conductivity was compared.", "properties": {"density": {"bar": "met", "least_change_taken_as_resolved": "12%"}, "Young's modulus": {"bar": "missed, with an error in a change of 21% (23% among films), against a bar of 11% and 64% for predicting no change", "least_change_taken_as_resolved": "26%"}, "refractive index": {"bar": "missed, with an error in a change of 4.1% among films, against a bar of 3.5% and 19% for predicting no change", "least_change_taken_as_resolved": "7%"}, "dielectric constant κ": {"bar": "missed, with an error in a change of 37% (45% among films), against a bar of 15% and 90% for predicting no change", "least_change_taken_as_resolved": "45%"}, "Tauc gap": {"bar": "missed, with an error in a change of 23%, against a bar of 9% and 39% for predicting no change", "least_change_taken_as_resolved": "26%"}, "mean bond length": {"bar": "missed, with an error in a change of 2.7% among films, against a bar of 2% and 22% for predicting no change", "least_change_taken_as_resolved": "4%"}, "mean coordination number": {"bar": "missed, with an error in a change of 13% (15% among films), against a bar of 10% and 69% for predicting no change", "least_change_taken_as_resolved": "17%"}}}, "density_g_per_cm3": {"mean": 2.958, "standard_error": 0.022, "cells": 6}, "youngs_modulus_gpa": {"mean": 174.711, "standard_error": 3.014, "cells": 6}, "refractive_index": {"mean": 1.936, "standard_error": 0.007, "cells": 3}, "static_dielectric_constant": {"mean": 9.667, "standard_error": 0.466, "cells": 3}, "tauc_gap_ev": {"mean": 4.79, "standard_error": 0.046, "cells": 3}, "mean_coordination": {"mean": 4.45, "standard_error": 0.021, "cells": 6}, "mean_bond_length_angstrom": {"mean": 1.943, "standard_error": 0.009, "cells": 6}, "formation_energy_ev_per_atom": {"mean": -1.582, "standard_error": 0.016, "cells": 6}, "reuss_lower_bound_on_youngs_modulus_gpa": 163.339, "neighbours": {"Ca": {"N": {"number": 4.571, "median_distance_angstrom": 2.573}, "O": {"number": 1.857, "median_distance_angstrom": 2.409}}, "N": {"Ca": {"number": 0.862, "median_distance_angstrom": 2.573}, "Si": {"number": 2.685, "median_distance_angstrom": 1.737}}, "O": {"Ca": {"number": 1.182, "median_distance_angstrom": 2.409}, "Si": {"number": 1.753, "median_distance_angstrom": 1.651}}, "Si": {"N": {"number": 3.34, "median_distance_angstrom": 1.737}, "O": {"number": 0.646, "median_distance_angstrom": 1.651}}}, "spectrum": {"note": "Near and below the gap it includes the defect states that so fast a quench leaves.", "photon_energy_ev": [3.8, 4.3, 4.8, 5.3, 5.8, 6.3, 6.8, 7.3, 7.8], "epsilon_2": [0.018, 0.02, 0.052, 0.206, 0.558, 1.143, 1.747, 2.505, 3.177]}, "notes_on_the_results": {"remarks": ["Cell 2 gave no response to a field. Its gap in r²SCAN is under 0.25 eV, which is too narrow for a finite field.", "HSE06's highest filled and lowest empty levels at Γ, which may be a defect's, lie 3.84, 0.48, 3.84, 4.43 eV apart in the cells. It puts the six levels on each side of the gap 0.93 eV further apart, on average, than r²SCAN does.", "Tauc's line is fitted to the cells' mean r²SCAN spectrum of independent electrons, raised by that much, where α is 30,000 to 200,000 cm⁻¹. α first reaches 10,000 cm⁻¹ at 5.05 eV and 100,000 cm⁻¹ at 6.00 eV, in the mean spectrum without one cell whose r²SCAN gap is under 1 eV and under half of the widest cell's.", "The cells' own indices are 1.929, 1.949, 1.929, and those cells' mean density is 2.950 g/cm³."]}, "run_times": ["melt and quench on the learned potential PET-MAD-S 1.6 (with VASP's single points, to correct its pressure), 6 runs (97 to 104 atoms): 3,283 to 6,661 s each on 4 vCPUs (AMD EPYC, Intel Xeon).", "r²SCAN+rVV10 relaxation in VASP, 6 runs (97 to 104 atoms): 339 to 1,431 s each on 16 vCPUs (AMD EPYC, Intel Xeon).", "r²SCAN response to a field in VASP, 3 runs (97 to 104 atoms): 1,112 to 1,465 s each on 16 vCPUs (AMD EPYC).", "r²SCAN+rVV10 force constants in VASP, 3 runs (97 to 104 atoms): 435 to 548 s each on 16 vCPUs (AMD EPYC, Intel Xeon).", "r²SCAN+rVV10 elastic constants in VASP, 6 runs (97 to 104 atoms): 571 to 6,803 s each on 16 vCPUs (AMD EPYC).", "HSE06 levels in VASP, 4 runs (97 to 104 atoms): 102 to 819 s each on 16 vCPUs (AMD EPYC, Intel Xeon).", "r²SCAN optical spectrum in VASP, 4 runs (97 to 104 atoms): 402 to 844 s each on 16 vCPUs (AMD EPYC).", "r²SCAN response to a field in VASP, with no result: 147 s on 16 vCPUs (AMD EPYC)."]}